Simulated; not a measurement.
{"formula": "Ag6SiF12", "space_group": "R-3", "property": "plasma frequency and Fermi velocity", "method": {"name": "r²SCAN", "program": "The DFT code and BoltzTraP2 26.3.1", "known_error": "In our tests on 28 metals, its plasma frequencies missed the measured ones by 13% in the median and were mostly too high, most of all in the magnets Fe and FeSn, at 1.7 and 2.6 times the measured."}, "notes": ["BoltzTraP2 interpolated the bands from 376 irreducible k-points. The sums over the Fermi surface are at 300 K, without spin–orbit coupling. The plasma frequency is Drude's, unscreened. All electrons are taken to have one mean free path λ, which isn't calculated. Correlations that make electrons heavier are left out.", "These are the figures of the magnetic order that is given, and can change much with that order.", "The remaining notes are on the crystal's structure and ground state.", "Without a U, r²SCAN can turn an insulating oxide or halide with moments into a metal.", "r²SCAN can give a metal moments that are too large, or that the real one lacks, and can choose the wrong order."], "caution": "The crystal's structure or ground state is in some doubt; see the notes after the results.", "structure": {"cell": {"a": 9.944, "c": 9.574}, "sites": [["Ag", "18f", 0.044, 0.2471, 0.6547], ["Si", "3a", 0, 0, 0], ["F", "18f", 0.0241, 0.2343, 0.3992], ["F", "18f", 0.0597, 0.1605, 0.8986]], "relaxed_in": "r²SCAN", "starting_structure": "a calculated one from the Open Quantum Materials Database"}, "values": {"plasma_frequency_eV": 0.59, "rms_fermi_velocity_1e5_m_per_s": 0.7, "resistivity_times_mean_free_path_1e-16_ohm_m2": 106, "lowest_plasma_frequency_eV": 0.3, "highest_plasma_frequency_eV": 0.69, "resistivity_times_mean_free_path_along_best_axis_1e-16_ohm_m2": 78.2, "resistivity_times_mean_free_path_along_worst_axis_1e-16_ohm_m2": 374, "spin_polarisation_of_current_percent": -100}, "ground_state": {"method": "r²SCAN", "program": "dft", "energy_above_hull_meV_per_atom": 9, "magnetic_order": "ferromagnetic", "kind_of_order_is_decided_in_this_method": false}, "notes_on_the_results": {"notes": ["The plasma frequency is 0.69 eV in the ab plane and 0.30 along c, with a root mean square of 0.59.", "The resistivity times λ is 78.2 × 10⁻¹⁶ Ω m² in the ab plane and 374 along c, with a harmonic mean of 106.", "The mean plasma frequency is 0.00 eV for the majority spin and 0.59 eV for the minority spin, which add in squares. In these sums the two spins have 0.00 and 0.39 states per eV and atom. With one relaxation time, the current's spin polarisation is 100%, in favour of the minority spin.", "The remaining notes are on the crystal's structure and ground state.", "The magnetic order is undecided, since the lowest states are too close to rank with confidence.", "The ground state's Fermi level lies about 0.3 eV below a gap of about 1.7 eV, with 2 holes between them for every 19 atoms."]}, "run_times": {"this_property": ["r²SCAN single point with band energies, 5 runs (19 atoms, 324 k-points, spin-polarised): from 35 s (bands at 50 k-points) to 81 s (bands at 376 k-points) on 16 vCPUs (AMD EPYC), summing to 4.7 min.", "BoltzTraP2, band interpolation and Boltzmann transport, 3 runs (19 atoms, 9 bands): from 4 s (50 irreducible k-points) to 4 s (376 irreducible k-points) on 4 vCPUs (AMD EPYC), summing to 12 s.", "Together these used 75 vCPU-minutes."]}}